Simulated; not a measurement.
{"formula": "FePd6Ag3", "space_group": "P2_1/m", "property": "orbital make-up of the electronic states", "method": {"name": "r²SCAN, with Löwdin's projections of the states", "program": "our DFT code", "known_error": "In our tests on 61 crystals, our DFT code and VASP agreed within 0.05 eV on a centre and 1 point on a share nine times in ten, but another choice of orbitals often changes a share by 10 to 60% of itself, and typically moves a centre by 0.1 eV, or by 0.3 for an early metal's d and 0.7 for a metal's p."}, "notes": ["Our DFT code projects the states on free atoms' orbitals, made orthogonal by Löwdin's method, and our own script averages over energy, so counts and shares are approximate.", "A shell's centre is the mean energy of the middle 80% of its filled states, over all its element's atoms, and its marks are the means around their 10% and 90% points. Its count includes its share of the bonds, so a formally empty shell has one too.", "Energies are from the Fermi level, and states are counted down to −12 eV. A shell may have gaps between its marks, so its centre is a mean and needn't be a level. Weight in a distant band can pull a mark far out, and the centre too.", "Densities of states are of both spins, and are converged to about 5%, except beside narrow peaks and in dips. Those at the Fermi level are averaged over about 0.1 eV, so beside a steep edge they take in its tail.", "The rest of the states lies in shells that aren't named, such as most elements' outer s, or in no orbital, as between the atoms. Most metals' empty p shells aren't projected on, so their neighbours' counts and shares take in part of that weight.", "The remaining notes are on the crystal's structure and ground state.", "r²SCAN puts the magnetic metals Cr, Fe and Co too low in energy beside many of their compounds, so one that has been made can seem unstable, most of all where that element is among its competing phases.", "r²SCAN can give a metal moments that are too large, or that the real one lacks, and can choose the wrong order."], "caution": "The crystal's structure or ground state is in some doubt; see the notes after the results.", "structure": {"cell": {"a": 8.704, "b": 3.988, "c": 8.88, "beta": 91.76}, "sites": [["Fe", "2e", 0.0579, 0.25, 0.3838], ["Pd", "2e", 0.1286, 0.25, 0.6798], ["Pd", "2e", 0.3421, 0.25, 0.2998], ["Pd", "2e", 0.5513, 0.25, 0.8999], ["Pd", "2e", 0.7748, 0.25, 0.5076], ["Pd", "2e", 0.85, 0.25, 0.803], ["Pd", "2e", 0.9536, 0.25, 0.1066], ["Ag", "2e", 0.2481, 0.25, 0.9933], ["Ag", "2e", 0.4477, 0.25, 0.5971], ["Ag", "2e", 0.6537, 0.25, 0.2076]], "relaxed_in": "r²SCAN", "starting_structure": "a calculated one from the Alexandria database"}, "values": {"filled_shells": {"Fe 3d": {"electrons_per_atom": 6.3, "centre_eV": -4.11, "lower_mark_eV": -5.5, "upper_mark_eV": -1.4}, "Pd 4d": {"electrons_per_atom": 9.4, "centre_eV": -2.48, "lower_mark_eV": -4.8, "upper_mark_eV": -0.8}, "Ag 4d": {"electrons_per_atom": 9.8, "centre_eV": -4.37, "lower_mark_eV": -5.5, "upper_mark_eV": -2.3}}, "states_at_the_fermi_level_per_eV_per_atom": 0.5, "mean_states_per_eV_per_atom_in_ranges_from_the_fermi_level": {"−1.5 to 0 eV": 1.3, "−0.3 to 0 eV": 0.56, "0 to 0.3 eV": 0.47, "0 to 1.5 eV": 0.5}, "shares_at_the_fermi_level_percent": {"Pd 4d": 57, "Fe 3d": 13, "Ag 4d": 4, "the rest": 26}, "states_at_the_fermi_level_per_eV_per_atom_of_its_element": {"Fe 3d": 0.64, "Pd 4d": 0.48, "Ag 4d": 0.073}}, "ground_state": {"method": "r²SCAN", "program": "our DFT code", "energy_above_hull_meV_per_atom": 18, "magnetic_order": "ferromagnetic", "kind_of_order_is_decided_in_this_method": false}, "notes_on_the_results": {"notes": ["Within 1.5 eV of the Fermi level the density of states, per eV and atom and averaged over about 0.1 eV, is highest (1.98) at −1.40 eV. Within 1.5 eV of the Fermi level it is lowest (0.32) at the upper end of that range.", "The remaining notes are on the crystal's structure and ground state.", "The magnetic order is undecided, since the lowest states are too close to rank with confidence."]}, "run_times": {"this_property": ["Our DFT code, r²SCAN single point with density of states (20 atoms, 144 k-points, 1,088-point k-mesh for the density of states, spin-polarised): 9.7 min on 16 vCPUs (AMD EPYC)."]}}